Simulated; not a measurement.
{"formula": "Ca4Ni4Sn3", "space_group": "Cmcm", "property": "electric field gradients and quadrupole couplings", "method": {"name": "r²SCAN", "program": "our DFT code", "known_error": "In our tests on 74 crystals, 83 quadrupole couplings of various elements lay typically 10% from the measured ones, and within 25% four times in five, though small ones can be far off."}, "notes": ["The gradients are for atoms at rest. Vzz is the tensor's principal value of largest size. A coupling is the size of eQVzz/h, for the isotope's tabulated quadrupole moment Q (Stone, IAEA, INDC(NDS)-0833, 2021). A site's number counts its element's sites in the structure's order.", "Spin–orbit coupling is left out, which can move the gradients at and beside Sn. In our tests it moved some heavy elements' by next to nothing, and Bi's in Bi₂Se₃ by over half."], "caution": "Some of these results are doubtful; see the notes after them.", "structure": {"cell": {"a": 4.421, "b": 10.69, "c": 20.478}, "sites": [["Ca", "4a", 0, 0, 0], ["Ca", "4c", 0, 0.2927, 0.25], ["Ca", "8f", 0, 0.4169, 0.648], ["Ni", "8f", 0, 0.1354, 0.641], ["Ni", "8f", 0, 0.2597, 0.534], ["Sn", "4c", 0, 0.9922, 0.25], ["Sn", "8f", 0, 0.3018, 0.0875]], "relaxed_in": "r²SCAN", "starting_structure": "a guess, made by putting other elements into another crystal's structure, and relaxing or resizing it with learned potentials"}, "values": {"sites": {"Ca1": {"Vzz_1e21_V_per_m2": -3.57, "asymmetry": 0.32, "Vzz_axis": "towards a neighbouring Ni", "isotope": "43Ca", "quadrupole_coupling_size_MHz": 3.52, "highest_NQR_line_MHz": 0.747}, "Ca2": {"Vzz_1e21_V_per_m2": 0.44, "asymmetry": 0.9, "Vzz_axis": "along c (towards a neighbouring Sn)", "isotope": "43Ca", "quadrupole_coupling_size_MHz": 0.435, "highest_NQR_line_MHz": 0.085}, "Ca3": {"Vzz_1e21_V_per_m2": -2.79, "asymmetry": 0.39, "Vzz_axis": "at 23° to its shortest bond (to Ni)", "isotope": "43Ca", "quadrupole_coupling_size_MHz": 2.75, "highest_NQR_line_MHz": 0.581}, "Ni1": {"Vzz_1e21_V_per_m2": -3.64, "asymmetry": 0.85, "isotope": "61Ni", "quadrupole_coupling_size_MHz": 14.3, "highest_NQR_line_MHz": 7.94}, "Ni2": {"Vzz_1e21_V_per_m2": 3.03, "asymmetry": 0.16, "isotope": "61Ni", "quadrupole_coupling_size_MHz": 11.9, "highest_NQR_line_MHz": 5.96}, "Sn1": {"Vzz_1e21_V_per_m2": 3.55, "asymmetry": 0.42}, "Sn2": {"Vzz_1e21_V_per_m2": 16.7, "asymmetry": 0.26}}}, "ground_state": {"method": "r²SCAN", "program": "our DFT code", "energy_above_hull_meV_per_atom": 22, "magnetic_order": "none"}, "notes_on_the_results": {"notes": ["At Ca2, a coarser mesh of k-points changes the gradient by 5%.", "The gradient at Ni1 and Ni2 is less sure than the known error says. In our repeats of gradients over 0.3 × 10²¹ V/m² that passed our other checks, our DFT code's and VASP's sizes differed by over a quarter at 17 of 48 sites of Ni and 12 of 44 of Ir, against 4% of all others.", "At Ni1, Ni2, Sn1 and Sn2, a coarser mesh of k-points may change the gradient by up to a quarter, or by 0.04 × 10²¹ V/m² where it is small.", "Where the asymmetry is near 1, Vzz's sign and axis say little."]}, "run_times": {"this_property": ["Our DFT code, r²SCAN single point with electric field gradients, 2 runs (22 atoms): 46 s (192 k-points) and 82 s (432 k-points) on 16 vCPUs (Intel Xeon)."]}}